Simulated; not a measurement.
{"step": "N2H4* → 2 NH2*", "covered_by": "(Cp)*, 3 in the cell, or 1.9 a nm²", "abbreviations": {"Cp": "cyclopentadienyl, C5H5"}, "face": "Ru(0001)", "about": "Part of a network of reactions for the thermal atomic layer deposition of Ru on itself. The slab was cut from the crystal at rev-vdW-DF2's lattice (a = 2.711, c = 4.276 Å), and is 6.4 Å thick, with its lowest 50% of atoms held. In rev-vdW-DF2's tests of this slab with Cl, CO and an adatom, a finer k-mesh than the energies' moved an energy of adsorption by up to 0.01 eV (0.5%), a wider cell (where the site was the same) by 0.01 eV (0.6%), and more held layers by 0.07 eV (3.3%), where the percentages are of those energies' mean size.", "method": "Plane-wave PAW DFT in our DFT code. rev-vdW-DF2 made the structures and vibrations, from starts that learned potentials proposed, and r²SCAN+rVV10, optB88-vdW and RPBE are single points on those structures. optB88-vdW is close kin to rev-vdW-DF2, so their agreement shows little. RPBE has no dispersion, so it binds large fragments too weakly, to the slab and to each other. A star marks what is adsorbed. Energies are electronic, with no zero-point energy unless they say so. PET-MAD ran with D3 dispersion. The slab is Ru100, with its lowest 50 atoms held, in a cell of 1.59 nm² by 22.5 Å, with a dipole correction. Its k-mesh is 2×2 shifted for structures and 3×3 shifted for energies, which are extrapolated from a Gaussian smearing of 0.2 eV. Each energy had a search for lower electronic states. rev-vdW-DF2's also tested for a magnet, and the other methods have spin only where it found one. In a bond or a structure the slab's atoms are marked (s) and the layer's (l), and z is from the slab's highest atom under the layer alone. Atoms count as bonded within 1.22 times the sum of their covalent radii plus 0.1 Å, and hollows of different stacking aren't told apart. Wavenumbers are with the slab held still, so by the reduced mass the stretch of a bond to one of its atoms is too low, by up to about half where that atom is much the lighter. The layer is held still too, so the stretch of a heavy atom's bond to one of its light atoms can be several times too low. The layer's copies are spectators, and whatever the equation names is added to them. Every structure has that same count, which stay whole on the slab but are arranged anew, and its energy is taken against the layer alone, as its own search arranged it, which needn't be the lowest way. What is added can squeeze the spectators into the rest of a small cell, which can cost more than on a wide face at this coverage. Only a metal atom that is added, bare or in a complex, may bond to spectators, and not if one of its ligands is their like. Any other bond to one counts as another species, and so as another step. Whether such a layer would form, or last at a process's temperature, isn't tested here. Each reactant and product is at its lowest found, in a cell of its own with the whole layer.", "the_layer_alone_in_rev-vdW-DF2": {"copies_by_their_bonds": {"C to 1 Ru (×5)": 3}}, "search": "The learned potential PET-MAD began 18 scans and 40 guesses with the bonds half made, tried tops in 64 further arrangements of the spectators, and refined the lowest. DFT tried 3 of its lowest paths, and a lower one may exist. Moves between sites, of the spectators too, are taken to be faster than the step.", "known_errors": ["Against 15 barriers of small molecules on Ru, Rh, Ir and NiAl, derived from measurements (three are those of functionals that match molecular beams, one of them RPBE), the mean absolute error was 0.41 eV (46% of the mean size) in rev-vdW-DF2, 0.50 (55%) in r²SCAN+rVV10, 0.35 (39%) in optB88-vdW and 0.16 (18%) in RPBE. On average rev-vdW-DF2 put the 7 from the gas 0.56 eV (77%) too low, the 5 splittings on the surface 0.29 eV (31%) too low and the 3 recombinations 0.28 eV (22%) too high. In rev-vdW-DF2, 29 differences between them of over 0.2 eV (0.87 on average) were 58% off, and 86% had the right sign. So rev-vdW-DF2 missed our pass mark (0.2 eV and 25%, with differences under 50% off and 85% right in sign). RPBE met it. Trends between faces are barely tested. No measured case had a halogen, a precursor or a large ligand, or was on Mo or a silicide.", "That check is of clean faces. Among spectators only two values were checked, water's binding among O on Ru and CO's barrier to burning among O on Rh (with 0.44 of a layer, against the measured 0.5), and the mean absolute error was 0.18 eV (20% of the mean size) in rev-vdW-DF2, 0.33 (37%) in r²SCAN+rVV10, 0.18 (21%) in optB88-vdW and 0.27 (30%) in RPBE. These are too few for a pass.", "A lower arrangement may exist. A fragment that is no step's reactant has seldom had such a start.", "Of 161 random states and tops on covered faces, a search twice as long from another seed found one lower by over 0.1 eV for 29 (18%), by 1.12 eV at most, and only a higher one for 25. It found one for 1 of the 2 that had none.", "In 14 random cases with no spin in the narrower cells, VASP's r²SCAN+rVV10 gave the saddles' heights over their two ends within 0.008 eV of this program's on average (1.0% of their mean size), and 0.04 eV at worst."], "outcome": "The top is a saddle that was converged on DFT's forces, with a negative curvature along its mode. DFT relaxations from its two sides gave the structures before and after it. Those could stop at 0.05 eV/Å, so either may be a shelf and no true minimum.", "top_above_the_reactants_eV": {"covered": {"rev-vdW-DF2": 0.33, "r²SCAN+rVV10": 0.42, "optB88-vdW": 0.27, "RPBE": 0.2, "range": "0.22 eV, 72% of their mean size (0.15 eV without RPBE)"}, "clean": {"rev-vdW-DF2": 0.31, "r²SCAN+rVV10": 0.4, "optB88-vdW": 0.26, "RPBE": 0.29}}, "top_above_the_free_molecule_eV": {"covered": {"rev-vdW-DF2": -0.96, "r²SCAN+rVV10": -1.04, "optB88-vdW": -0.96, "RPBE": 0.09, "range": "1.13 eV, 148% of their mean size (0.08 eV without RPBE)", "signs": "differ, but only by RPBE's"}, "clean": {"rev-vdW-DF2": -1.43, "r²SCAN+rVV10": -1.51, "optB88-vdW": -1.41, "RPBE": -0.49}}, "top_above_the_products_eV": {"covered": {"rev-vdW-DF2": 2.2, "r²SCAN+rVV10": 2.43, "optB88-vdW": 2.17, "RPBE": 2.04, "range": "0.39 eV, 18% of their mean size (0.26 eV without RPBE)"}, "clean": {"rev-vdW-DF2": 1.96, "r²SCAN+rVV10": 2.16, "optB88-vdW": 1.94, "RPBE": 1.89}}, "reaction_energy_eV": {"covered": {"rev-vdW-DF2": -1.86, "r²SCAN+rVV10": -2.01, "optB88-vdW": -1.9, "RPBE": -1.83, "range": "0.18 eV, 9% of their mean size (0.15 eV without RPBE)", "signs": "agree"}, "clean": {"rev-vdW-DF2": -1.65, "r²SCAN+rVV10": -1.76, "optB88-vdW": -1.67, "RPBE": -1.59}}, "rise_of_the_top_from_the_clean_face_eV": {"rev-vdW-DF2": 0.47, "r²SCAN+rVV10": 0.47, "optB88-vdW": 0.46, "RPBE": 0.58, "range": "0.12 eV, 24% of their mean size (0.01 eV without RPBE)", "signs": "agree"}, "rates": {"about": "By transition-state theory, at kT/h over the highest in free energy of the top and the two sides, with no tunnelling, diffusion or count of equivalent paths. Where two fragments meet, a constant is per site, and is to be multiplied by both coverages. The adsorbate's atoms vibrate harmonically on a rigid slab, with imaginary modes and those under 50 cm⁻¹ raised to that, which understates the entropy of what is loosely bound. They leave out the layer's own vibrations and the entropy of its arrangements.", "°C": [200, 300, 400], "forward": {"rev-vdW-DF2_zero_point_change_to_the_top_eV": -0.09, "rev-vdW-DF2_prefactor_over_the_top_at_300_°C_per_s": "7.9e+12", "log10_rate_constant_per_s": {"rev-vdW-DF2": [10.2, 10.7, 11.1], "r²SCAN+rVV10": [9.2, 9.9, 10.4], "optB88-vdW": [10.8, 11.3, 11.6], "RPBE": [11.6, 11.9, 12.1], "range": [2.4, 2.0, 1.7], "range_without_RPBE": [1.6, 1.4, 1.2]}}, "backward": {"rev-vdW-DF2_zero_point_change_to_the_top_eV": 0.01, "rev-vdW-DF2_prefactor_over_the_top_at_300_°C_per_s": "8.2e+12", "log10_rate_constant_per_s": {"rev-vdW-DF2": [-10.6, -6.5, -3.6], "r²SCAN+rVV10": [-13.2, -8.6, -5.4], "optB88-vdW": [-10.4, -6.3, -3.4], "RPBE": [-9.0, -5.1, -2.4], "range": [4.2, 3.5, 3.0], "range_without_RPBE": [2.8, 2.3, 2.0]}}, "from_the_gas": {"about": "Of an ideal gas that is trapped at every collision, and then either leaves or takes this step, on 15 sites a nm². It assumes a free way to where the path begins, which may be a ready hole in the layer, so the real chance may be orders of magnitude lower.", "collisions_per_site_and_s_at_10_Pa": [14000.0, 13000.0, 12000.0], "log10_chance_per_collision_if_the_way_in_is_free": {"rev-vdW-DF2": [0.0, 0.0, 0.0], "r²SCAN+rVV10": [0.0, 0.0, 0.0], "optB88-vdW": [0.0, 0.0, 0.0], "RPBE": [-5.1, -4.9, -4.7], "range": [5.1, 4.9, 4.7], "range_without_RPBE": [0.0, 0.0, 0.0]}}}, "in_rev-vdW-DF2": {"apart": {"N2H4*": "N to 1 Ru (×2)", "NH2*": "N to 2 Ru"}, "along_the_path": {"before": {"eV_against_the_top_on_the_structures_mesh": -0.22, "parting_N1–N4_Å": 1.48, "bonded": "N to 1 Ru (×2)"}, "top": {"eV_against_the_top_on_the_structures_mesh": 0.0, "parting_N1–N4_Å": 1.8, "bonded": "N to 1 Ru (×2)"}, "after": {"eV_against_the_top_on_the_structures_mesh": -2.04, "parting_N1–N4_Å": 3.61, "bonded": "N to 2 Ru (×2)"}}, "at_the_top": {"bonds_to_the_slab_Å": {"N1–Ru(s)": [2.07], "N4–Ru(s)": [2.08]}, "own_bonds_Å": {"N1–H2": 1.03, "N1–H3": 1.03, "N1–N4": 1.8, "N4–H5": 1.03, "N4–H6": 1.03}, "bader_charge_e": -0.1, "bader_charges_e": {"N1": -0.77, "H2": 0.36, "H3": 0.36, "N4": -0.77, "H5": 0.35, "H6": 0.36}, "work_function_eV": {"the_layer_alone": 3.97, "with_it": 3.5}, "wavenumbers_cm-1": "462i 126 159 211 404 419 526 542 833 903 922 936 1426 1456 3260 3280 3382 3387", "to_the_nearest_spectators_Å": ["H3–H(l) 2.24", "H6–H(l) 2.64", "H2–H(l) 2.73"], "structure_Å": "N1 0.00 0.00 2.00; H2 -0.69 -0.62 2.45; H3 0.80 0.13 2.63; N4 -0.83 1.59 2.01; H5 -0.20 2.18 2.55; H6 -1.70 1.42 2.54; Ru(s) 0.29 -0.32 -0.03; Ru(s) -1.03 1.99 -0.02; H(l) 2.74 -1.00 2.55; H(l) -2.83 3.80 2.55; H(l) -2.95 -2.15 2.58"}}, "notes": ["Some of the clean face's values are from a cell of another width."], "doubts": ["The barrier to getting through the layer from the gas has no estimate here, and may be what limits this step."], "run_times": ["a search for a fragment's layers with the learned potential PET-MAD (180 atoms): 3,117 s on 16 vCPUs (AMD EPYC).", "anneals by molecular dynamics, and relaxations with a learned potential, and not DFT (130 atoms): 112 s on one shared H100.", "relaxations with a learned potential, and not DFT (130 atoms): 1 s on one shared H100.", "rev-vdW-DF2 relaxation of a slab in our DFT code, 4 runs (130 atoms): 353 to 556 s each on 16 vCPUs (AMD EPYC).", "rev-vdW-DF2 single point on a slab in our DFT code, with a search for lower electronic states, 4 runs (130 to 136 atoms): 76 to 2,887 s each on 16 vCPUs (AMD EPYC, Intel Xeon).", "a search for a fragment's poses with the learned potential PET-MAD (106 atoms): 143 s on 16 vCPUs (AMD EPYC).", "a search for a step's saddles with the learned potential PET-MAD, 2 runs (106 to 136 atoms): 1,891 to 2,220 s each on 16 vCPUs (AMD EPYC).", "a search for a fragment's poses among spectators with the learned potential PET-MAD (136 atoms): 474 s on 16 vCPUs (Intel Xeon).", "rev-vdW-DF2 search for a saddle and its ends in our DFT code, with the learned potential PET-MAD choosing the steps (136 atoms): 2,682 s on 16 vCPUs (AMD EPYC).", "r²SCAN+rVV10 single point on a slab in our DFT code, with a search for lower electronic states, 2 runs (130 to 136 atoms): 332 to 433 s each on 16 vCPUs (AMD EPYC).", "optB88-vdW single point on a slab in our DFT code, with a search for lower electronic states, 2 runs (130 to 136 atoms): 132 to 205 s each on 16 vCPUs (AMD EPYC, Intel Xeon).", "RPBE single point on a slab in our DFT code, with a search for lower electronic states, 2 runs (130 to 136 atoms): 126 to 146 s each on 16 vCPUs (AMD EPYC, Intel Xeon).", "rev-vdW-DF2 force constants of an adsorbate by finite differences in our DFT code (136 atoms): 1,575 s on 16 vCPUs (AMD EPYC)."]}